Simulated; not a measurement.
{"formula": "La2MgS4", "space_group": "Pnma", "property": "phonon spectrum", "method": {"name": "harmonic phonons by finite displacements in r²SCAN+rVV10", "program": "The DFT code for the forces and phonopy 4.13 for the interpolation, with our own scripts for the force constants and sums", "known_error": "In our tests of r²SCAN on insulators without moments, the highest optical frequency at Γ, without any longitudinal shift, was typically 1.3% from the measured one (91 crystals) and the entropy at 298 K 1.2% (62), with nine in ten within about 6 and 4%, but one soft polar mode was 30% too low."}, "notes": ["The force constants are from frozen waves at 8 distinct wavevectors, on a superlattice that is at least 13 Å across.", "The LO–TO splitting is from Born charges and ε∞ found by perturbation theory with r²SCAN.", "The optical frequencies at Γ are without the shift of the longitudinal modes.", "The sums over the modes are given whether or not the crystal survives to each temperature, and leave out anharmonicity and thermal expansion.", "An instability between the calculated wavevectors could be missed, as could a weak one to a uniform strain.", "The Debye temperature is that of a Debye spectrum with the same mean frequency, and can lie far from the usual one, which rests on the sound waves.", "The dispersion's lines are in the reciprocal axes of the conventional cell, and run from Γ up to the wave that doubles the primitive cell. A point with * is interpolated, which is least sure for the lowest branches, and can make a real mode imaginary. At ζ = 0 the longitudinal modes have their shift for that direction.", "Wavevectors q are in the reciprocal axes of the conventional cell.", "The remaining notes are on the crystal's structure and ground state.", "The gap in r²SCAN+rVV10 is typically 20 to 30% too narrow, by our tests."], "structure": {"cell": {"a": 14.031, "b": 8.392, "c": 6.666}, "sites": [["La", "4a", 0, 0, 0], ["La", "4c", 0.2261, 0.25, 0.4835], ["Mg", "4c", 0.4014, 0.25, 0.9177], ["S", "4c", 0.062, 0.25, 0.7369], ["S", "4c", 0.4094, 0.25, 0.277], ["S", "8d", 0.1714, 0.5226, 0.2419]], "relaxed_in": "r²SCAN+rVV10", "starting_structure": "a calculated one from the Materials Project"}, "values": {"has_imaginary_modes": false, "highest_frequency_cm-1": 412, "optical_frequencies_at_gamma_cm-1": [27, 49, 49, 50, 56, 57, 60, 61, 71, 78, 83, 85, 86, 90, 91, 92, 92, 104, 104, 115, 124, 128, 133, 138, 139, 146, 159, 160, 160, 167, 168, 168, 172, 175, 178, 181, 184, 187, 190, 190, 192, 193, 194, 194, 198, 200, 203, 204, 211, 213, 215, 215, 216, 217, 225, 226, 234, 246, 248, 259, 261, 262, 266, 269, 276, 281, 286, 290, 297, 300, 301, 303, 310, 311, 311, 317, 346, 374, 374, 378, 383], "highest_longitudinal_frequency_at_gamma_cm-1": 412, "frequencies_at_zone_boundary_cm-1": {"q = (1/2, 0, 0)": [26, 26, 27, 27, 43, 43, 50, 50, 58, 58, 73, 73, 74, 74, 80, 80, 91, 91, 92, 92, 104, 104, 123, 123, 130, 130, 144, 144, 153, 153, 160, 160, 168, 168, 170, 170, 180, 180, 183, 183, 187, 187, 191, 191, 196, 196, 197, 197, 204, 204, 214, 214, 215, 215, 216, 216, 223, 223, 238, 238, 249, 249, 260, 260, 267, 267, 270, 270, 286, 286, 295, 295, 302, 302, 307, 307, 310, 310, 349, 349, 375, 375, 381, 381], "q = (1/2, 0, 1/2)": [26, 26, 42, 42, 43, 43, 54, 54, 58, 58, 73, 73, 74, 74, 92, 92, 97, 97, 97, 97, 102, 102, 118, 118, 130, 130, 132, 132, 146, 146, 147, 147, 168, 168, 174, 174, 177, 177, 180, 180, 188, 188, 193, 193, 198, 198, 201, 201, 207, 207, 207, 207, 208, 208, 211, 211, 218, 218, 228, 228, 249, 249, 257, 257, 264, 264, 276, 276, 298, 298, 300, 300, 304, 304, 308, 308, 308, 308, 317, 317, 383, 383, 404, 404], "q = (0, 0, 1/2)": [29, 29, 42, 42, 49, 49, 53, 53, 53, 53, 68, 68, 78, 78, 86, 86, 90, 90, 105, 105, 110, 110, 116, 116, 130, 130, 132, 132, 145, 145, 147, 147, 168, 168, 173, 173, 180, 180, 180, 180, 188, 188, 192, 192, 198, 198, 198, 198, 207, 207, 207, 207, 209, 209, 212, 212, 217, 217, 226, 226, 251, 251, 257, 257, 263, 263, 276, 276, 296, 296, 302, 302, 304, 304, 305, 305, 308, 308, 320, 320, 382, 382, 404, 404], "q = (1/2, 1/2, 0)": [41, 41, 41, 41, 48, 48, 48, 48, 73, 73, 73, 73, 87, 87, 87, 87, 97, 97, 97, 97, 108, 108, 108, 108, 138, 138, 138, 138, 146, 146, 146, 146, 170, 170, 170, 170, 176, 176, 176, 176, 191, 191, 191, 191, 198, 198, 198, 198, 202, 202, 202, 202, 220, 220, 220, 220, 239, 239, 239, 239, 249, 249, 249, 249, 265, 265, 265, 265, 290, 290, 290, 290, 299, 299, 299, 299, 343, 343, 343, 343, 376, 376, 376, 376], "q = (0, 1/2, 0)": [41, 41, 43, 43, 50, 50, 55, 55, 66, 66, 77, 77, 81, 81, 86, 86, 93, 93, 97, 97, 108, 108, 121, 121, 128, 128, 137, 137, 145, 145, 152, 152, 164, 164, 174, 174, 177, 177, 177, 177, 190, 190, 192, 192, 197, 197, 198, 198, 201, 201, 204, 204, 219, 219, 224, 224, 232, 232, 242, 242, 249, 249, 253, 253, 264, 264, 266, 266, 286, 286, 294, 294, 298, 298, 299, 299, 341, 341, 344, 344, 376, 376, 376, 376], "q = (0, 1/2, 1/2)": [41, 41, 49, 49, 57, 57, 59, 59, 65, 65, 65, 65, 84, 84, 87, 87, 93, 93, 94, 94, 107, 107, 118, 118, 124, 124, 137, 137, 139, 139, 148, 148, 168, 168, 175, 175, 176, 176, 179, 179, 195, 195, 195, 195, 198, 198, 201, 201, 202, 202, 203, 203, 209, 209, 211, 211, 226, 226, 229, 229, 250, 250, 255, 255, 264, 264, 266, 266, 294, 294, 294, 294, 298, 298, 308, 308, 324, 324, 327, 327, 387, 387, 390, 390], "q = (1/2, 1/2, 1/2)": [43, 43, 43, 43, 61, 61, 61, 61, 61, 61, 61, 61, 87, 87, 87, 87, 100, 100, 100, 100, 106, 106, 106, 106, 130, 130, 130, 130, 144, 144, 144, 144, 172, 172, 172, 172, 176, 176, 176, 176, 195, 195, 195, 195, 199, 199, 199, 199, 203, 203, 203, 203, 210, 210, 210, 210, 227, 227, 227, 227, 253, 253, 253, 253, 265, 265, 265, 265, 294, 294, 294, 294, 303, 303, 303, 303, 326, 326, 326, 326, 389, 389, 389, 389]}, "dispersion_cm-1": {"(ζ, 0, 0)": {"ζ = 0": [0, 0, 0, 27, 49, 49, 50, 56, 57, 60, 61, 71, 78, 83, 85, 86, 90, 91, 92, 92, 104, 107, 115, 124, 128, 133, 138, 139, 150, 159, 160, 167, 168, 168, 168, 172, 175, 178, 181, 184, 189, 190, 190, 192, 193, 194, 198, 199, 203, 204, 211, 213, 215, 215, 216, 217, 225, 226, 234, 241, 248, 251, 259, 261, 265, 266, 269, 276, 281, 290, 295, 297, 300, 301, 303, 310, 311, 311, 346, 352, 374, 377, 378, 383], "ζ = 1/4*": [14, 14, 24, 30, 41, 44, 47, 57, 60, 65, 66, 66, 77, 81, 83, 83, 88, 91, 92, 93, 102, 106, 121, 123, 128, 133, 136, 146, 149, 157, 160, 162, 167, 168, 170, 171, 178, 178, 181, 185, 188, 188, 190, 191, 195, 195, 197, 199, 203, 204, 212, 213, 215, 215, 216, 217, 224, 225, 235, 240, 248, 251, 260, 261, 265, 268, 269, 273, 283, 289, 294, 296, 301, 302, 303, 310, 310, 311, 347, 351, 374, 376, 380, 382], "ζ = 1/2": [26, 26, 27, 27, 43, 43, 50, 50, 58, 58, 73, 73, 74, 74, 80, 80, 91, 91, 92, 92, 104, 104, 123, 123, 130, 130, 144, 144, 153, 153, 160, 160, 168, 168, 170, 170, 180, 180, 183, 183, 187, 187, 191, 191, 196, 196, 197, 197, 204, 204, 214, 214, 215, 215, 216, 216, 223, 223, 238, 238, 249, 249, 260, 260, 267, 267, 270, 270, 286, 286, 295, 295, 302, 302, 307, 307, 310, 310, 349, 349, 375, 375, 381, 381]}, "(0, ζ, 0)": {"ζ = 0": [0, 0, 0, 27, 49, 49, 50, 56, 57, 60, 61, 71, 78, 85, 86, 86, 90, 91, 92, 92, 104, 104, 115, 124, 128, 133, 138, 143, 146, 159, 160, 160, 167, 168, 168, 174, 175, 178, 181, 184, 187, 190, 192, 193, 194, 194, 198, 200, 203, 204, 211, 213, 215, 215, 215, 217, 225, 226, 234, 246, 248, 250, 259, 261, 262, 266, 269, 276, 281, 286, 290, 297, 300, 303, 310, 311, 311, 317, 346, 355, 374, 374, 378, 383], "ζ = 1/4*": [21, 23, 41, 47, 49, 53, 54, 54, 57, 61, 65, 73, 77, 79, 83, 86, 92, 94, 95, 98, 103, 111, 117, 127, 127, 127, 132, 144, 145, 153, 155, 164, 166, 166, 166, 173, 175, 179, 180, 185, 187, 189, 190, 193, 195, 196, 198, 201, 201, 203, 204, 209, 216, 218, 220, 223, 227, 232, 232, 245, 248, 250, 259, 261, 262, 262, 266, 271, 285, 286, 289, 296, 299, 301, 303, 304, 326, 330, 346, 353, 373, 375, 377, 380], "ζ = 1/2": [41, 41, 43, 43, 50, 50, 55, 55, 66, 66, 77, 77, 81, 81, 86, 86, 93, 93, 97, 97, 108, 108, 121, 121, 128, 128, 137, 137, 145, 145, 152, 152, 164, 164, 174, 174, 177, 177, 177, 177, 190, 190, 192, 192, 197, 197, 198, 198, 201, 201, 204, 204, 219, 219, 224, 224, 232, 232, 242, 242, 249, 249, 253, 253, 264, 264, 266, 266, 286, 286, 294, 294, 298, 298, 299, 299, 341, 341, 344, 344, 376, 376, 376, 376]}, "(0, 0, ζ)": {"ζ = 0": [0, 0, 0, 27, 49, 49, 50, 56, 57, 60, 61, 71, 79, 83, 85, 86, 90, 91, 92, 92, 104, 104, 116, 124, 128, 133, 138, 139, 146, 159, 160, 160, 167, 168, 172, 173, 178, 181, 184, 184, 187, 190, 192, 193, 194, 194, 198, 200, 202, 203, 204, 211, 213, 215, 215, 216, 217, 225, 226, 234, 246, 259, 261, 262, 266, 267, 269, 276, 286, 290, 297, 300, 301, 303, 305, 310, 311, 311, 317, 347, 374, 378, 383, 412], "ζ = 1/4*": [25, 27, 29, 44, 47, 48, 51, 53, 61, 61, 62, 67, 70, 74, 87, 89, 89, 91, 94, 102, 104, 115, 116, 125, 126, 127, 136, 138, 143, 144, 154, 155, 170, 172, 175, 176, 176, 182, 182, 185, 188, 190, 192, 193, 195, 196, 196, 199, 202, 204, 205, 206, 212, 214, 214, 216, 216, 219, 222, 235, 246, 257, 258, 260, 263, 268, 272, 275, 292, 294, 300, 301, 302, 304, 304, 307, 309, 311, 315, 336, 378, 382, 392, 410], "ζ = 1/2": [29, 29, 42, 42, 49, 49, 53, 53, 53, 53, 68, 68, 78, 78, 86, 86, 90, 90, 105, 105, 110, 110, 116, 116, 130, 130, 132, 132, 145, 145, 147, 147, 168, 168, 173, 173, 180, 180, 180, 180, 188, 188, 192, 192, 198, 198, 198, 198, 207, 207, 207, 207, 209, 209, 212, 212, 217, 217, 226, 226, 251, 251, 257, 257, 263, 263, 276, 276, 296, 296, 302, 302, 304, 304, 305, 305, 308, 308, 320, 320, 382, 382, 404, 404]}}, "density_of_states": {"bin_width_cm-1": 25, "percent_of_modes": [0, 6, 8, 8, 6, 8, 6, 14, 11, 5, 8, 6, 6, 3, 0, 4, 0]}, "mean_frequency_cm-1": 188, "mean_frequency_by_element_cm-1": {"La": 106, "Mg": 257, "S": 211}, "debye_temperature_of_the_mean_frequency_K": 360, "widest_gap_cm-1": 18, "branch_groups": [{"branches": 80, "range_cm-1": [0, 355], "kinetic_energy_percent": {"S": 58, "La": 30, "Mg": 12}}, {"branches": 4, "range_cm-1": [373, 412], "kinetic_energy_percent": {"Mg": 61, "S": 39}}], "zero_point_energy_meV_per_atom": 34.9, "vibrational_free_energy_meV_per_atom": {"50 K": 34, "100 K": 30, "200 K": 12, "298 K": -17, "600 K": -147, "1000 K": -379}, "vibrational_entropy_J_per_K_mol_atoms": {"50 K": 4.0, "100 K": 11.1, "200 K": 23.6, "298 K": 32.5, "600 K": 49.1, "1000 K": 61.7}, "isochoric_heat_capacity_J_per_K_mol_atoms": {"50 K": 6.7, "100 K": 14.4, "200 K": 21.0, "298 K": 23.0, "600 K": 24.4, "1000 K": 24.8}, "isochoric_specific_heat_at_298_K_J_per_g_K": 0.374, "mean_on_site_force_constant_N_per_m": {"La": 121, "Mg": 110, "S": 95}, "rms_displacement_along_one_axis_at_298_K_Å": {"La": 0.108, "Mg": 0.122, "S": 0.115}, "rms_displacement_along_one_axis_at_0_K_Å": {"La": 0.04, "Mg": 0.061, "S": 0.056}, "rms_displacement_by_axis_at_298_K_Å": {"La": {"a": 0.111, "b": 0.102, "c": 0.111}, "Mg": {"a": 0.134, "b": 0.132, "c": 0.096}, "S": {"a": 0.116, "b": 0.117, "c": 0.111}}}, "ground_state": {"method": "r²SCAN+rVV10", "program": "dft", "energy_above_hull_meV_per_atom": 102, "magnetic_order": "none"}, "notes_on_the_results": {"notes": ["The zone's boundary is listed only where a wave doubles the cell. The softest mode there has 69% of its kinetic energy on La and 27% on S, and moves the atoms mostly along b.", "The remaining notes are on the crystal's structure and ground state.", "Another structure of this formula, one from the Materials Project in space group Pca2_1, lies 22 meV per atom below the crystal."]}, "run_times": {"this_property": ["r²SCAN+rVV10 single point, 115 runs: from 17 s (28 atoms, 32 k-points) to 90 s (56 atoms, 16 k-points) on 16 vCPUs, summing to 97 min.", "r²SCAN DFPT permittivity and Born charges with their ground state (28 atoms, 18 k-points, further k-points of its own for the field's response): 33 s on 16 vCPUs (Intel Xeon).", "phonopy, phonon spectrum and thermal properties from given force constants (28 atoms): 3 s on 4 vCPUs (AMD EPYC).", "phonopy, phonon density of states from given force constants (28 atoms): 2 s on 4 vCPUs (AMD EPYC).", "phonopy, phonon dispersion from given force constants (28 atoms): 1 s on 4 vCPUs (AMD EPYC).", "Together these used 26 vCPU-hours."]}}